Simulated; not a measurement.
{"formula": "ScCoRuGe", "space_group": "F-43m", "property": "Mössbauer parameters", "of": {"nucleus": "99Ru"}, "method": {"name": "r²SCAN", "program": "dft", "known_error": "In our tests its isomer shifts missed 11 measured ones by 0.06 mm/s on average, of a range of 1.9."}, "notes": ["The parameters are for atoms at rest. Velocities are for the γ ray of 89.4 keV.", "The isomer shift is against Ru metal, from the density at the nucleus by a straight line that is fitted to the measured shifts of 11 sites. Four of those are complex ions, which we calculated in salts of our own choice.", "The remaining notes are on the crystal's structure and ground state.", "r²SCAN puts the magnetic metals Cr, Fe and Co too low in energy beside many of their compounds, so one that has been made can seem unstable, most of all where that element is among its competing phases."], "values": {"sites": {"Ru": {"isomer_shift_mm_per_s": -0.5, "quadrupole_coupling_mm_per_s": 0}}}, "structure": {"cell": {"a": 6.032}, "sites": [["Sc", "4a", 0, 0, 0], ["Co", "4c", 0.25, 0.25, 0.25], ["Ru", "4d", 0.75, 0.75, 0.75], ["Ge", "4b", 0.5, 0.5, 0.5]], "relaxed_in": "r²SCAN", "starting_structure": "a calculated one from the Open Quantum Materials Database"}, "ground_state": {"method": "r²SCAN", "program": "dft", "energy_above_hull_meV_per_atom": 163, "magnetic_order": "none"}, "notes_on_the_results": {"notes": ["By Löwdin's projections, Ru's d orbitals hold 7.60 electrons. These counts move charge from anions to cations, so they compare only between sites with like neighbours, and to about 0.03 electron."]}, "run_times": {"this_property": ["r²SCAN single point with electric field gradients, 2 runs (4 atoms): 18 s (19×19×19 k-mesh) and 35 s (26×26×26 k-mesh) on 4 vCPUs (AMD EPYC).", "r²SCAN single point (4 atoms, 16×16×16 k-mesh): 13 s on 4 vCPUs (AMD EPYC).", "Together these used 4.4 vCPU-minutes."]}}